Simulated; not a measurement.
{"series": "On amorphous HfOF₂, one Hf atom takes 4 of an anionic ligand in exchange for the surface's halide", "what_changes": "the ligand", "about": "These values are gathered from the members' own records, and the series may have further members that aren't given here. A pair of members is compared in the methods that have both. The methods disagree on it if two put it in opposite orders, each by more than any stated margin, and it's otherwise too close to tell if one is within that margin. Signs are counted likewise. A percentage is null where the mean size is within the margin. Agreement between methods doesn't show that they're right.", "quantities": [{"quantity": "the energy to take up the last ligand from its acid, in eV", "methods_and_checks": ["A model of a step in thermal atomic layer etching. Materials and reagents are varied systematically, so this pair needn't be a known or workable etch. Each value is the energy of its equation's right side less the left, so a large positive one is a very unfavourable step. What isn't in square brackets is a gas. Each gas is the one written molecule, though some would condense or form dimers, as those of Al and Ga do strongly. Plane-wave PAW DFT, with no zero-point terms. Learned potentials proposed the structures, r²SCAN+rVV10 converged them, and any other method is a single point on those. RPBE has no dispersion term, so can put a state that dispersion binds, as it does a large adsorbed molecule, far too high. This sort missed our check against the temperatures at which chlorosilanes and TiCl₄ begin to etch fluoride powders, which tests only an order. Over 17 cases, the energy of an atom's whole removal from one flat face in r²SCAN+rVV10 put 28 of 38 like pairs (74%) in the measured order, where the mark was 75% and chance gives 50%. Those cases rest on seven slabs, and no other ligand or sort of surface was tested. With two or more ligands on the atom, one search alone can miss a far lower form. "], "members": [{"member": "Br", "note": "[Hf with 3 Br] + HBr → [Hf with 4 Br] + HF. It starts from a rebuilt surface, 0.24 eV below the prepared one in r²SCAN+rVV10, in which the Hf atom has moved 2.1 Å and has 6 F and 1 O as neighbours. With 3 Br, 1 of the surface's own F has gone to a new site, and that state's energy includes this, on which the methods can differ much. By a learned potential, the surface with 4 Br on its Hf atom and 4 F fewer is metastable by about 0.4 eV. Its own record lists a doubt.", "r²SCAN+rVV10": 0.67, "HSE06-D3(BJ)": 0.53, "rev-vdW-DF2": 0.7, "ωB97M-V": 0.57}, {"member": "CH₃", "note": "[Hf with 3 CH₃] + CH₄ → [Hf with 4 CH₃] + HF. It starts from a rebuilt surface, 0.24 eV below the prepared one in r²SCAN+rVV10, in which the Hf atom has moved 2.1 Å and has 6 F and 1 O as neighbours. With 3 CH₃, a form with a ligand on a neighbouring atom may lie lower. With 3 CH₃, 1 of the surface's own F has gone to a new site, and that state's energy includes this, on which the methods can differ much. With 4 CH₃, a form with a ligand on a neighbouring atom may lie lower. With 4 CH₃, 1 of the surface's own F has gone to a new site, and that state's energy includes this, on which the methods can differ much. With 4 CH₃, a ligand is mainly bonded to a neighbouring Hf atom. Its own record lists a doubt.", "r²SCAN+rVV10": 2.98, "HSE06-D3(BJ)": 2.77, "rev-vdW-DF2": 2.84, "RPBE": 2.86, "ωB97M-V": 2.9}, {"member": "Cl", "note": "[Hf with 3 Cl] + HCl → [Hf with 4 Cl] + HF. It starts from a rebuilt surface, 0.24 eV below the prepared one in r²SCAN+rVV10, in which the Hf atom has moved 2.1 Å and has 6 F and 1 O as neighbours. With 3 Cl, 1 of the surface's own F has gone to a new site, and that state's energy includes this, on which the methods can differ much. Its own record lists a doubt.", "r²SCAN+rVV10": 0.53, "HSE06-D3(BJ)": 0.44, "rev-vdW-DF2": 0.57, "ωB97M-V": 0.45}, {"member": "C₂H₅", "note": "[Hf with 3 C₂H₅] + C₂H₆ → [Hf with 4 C₂H₅] + HF. It starts from a rebuilt surface, 0.24 eV below the prepared one in r²SCAN+rVV10, in which the Hf atom has moved 2.1 Å and has 6 F and 1 O as neighbours. With 3 C₂H₅, a form with a ligand on a neighbouring atom may lie lower. With 3 C₂H₅, 1 of the surface's own F has gone to a new site, and that state's energy includes this, on which the methods can differ much. With 4 C₂H₅, 1 of the surface's own F has gone to a new site, and that state's energy includes this, on which the methods can differ much. By a learned potential, the surface with 4 C₂H₅ on its Hf atom and 4 F fewer is metastable by about 0.4 eV. Its own record lists a doubt.", "r²SCAN+rVV10": 3.2, "HSE06-D3(BJ)": 2.96, "rev-vdW-DF2": 3.07, "RPBE": 3.56, "ωB97M-V": 3.12}, {"member": "H", "note": "[Hf with 3 H] + H₂ → [Hf with 4 H] + HF. It starts from a rebuilt surface, 0.24 eV below the prepared one in r²SCAN+rVV10, in which the Hf atom has moved 2.1 Å and has 6 F and 1 O as neighbours. With 3 H, a form with a ligand on a neighbouring atom may lie lower. With 4 H, a form with a ligand on a neighbouring atom may lie lower. Its own record lists a doubt.", "r²SCAN+rVV10": 2.04, "HSE06-D3(BJ)": 1.76, "rev-vdW-DF2": 1.91, "RPBE": 1.69, "ωB97M-V": 1.94}, {"member": "HCOO", "note": "[Hf with 3 HCOO] + HCOOH → [Hf with 4 HCOO] + HF. It starts from a rebuilt surface, 0.24 eV below the prepared one in r²SCAN+rVV10, in which the Hf atom has moved 2.1 Å and has 6 F and 1 O as neighbours. With 3 HCOO, the Hf atom has moved 2.3 Å from its place in the rebuilt surface. With 4 HCOO, the Hf atom has moved 2.5 Å from its place in the rebuilt surface. Its own record lists a doubt.", "r²SCAN+rVV10": -0.02, "HSE06-D3(BJ)": 0.06, "rev-vdW-DF2": 0.1, "RPBE": 0.8, "ωB97M-V": -0.05}, {"member": "I", "note": "[Hf with 3 I] + HI → [Hf with 4 I] + HF. It starts from a rebuilt surface, 0.24 eV below the prepared one in r²SCAN+rVV10, in which the Hf atom has moved 2.1 Å and has 6 F and 1 O as neighbours. With 3 I, the Hf atom has moved 2.1 Å from its place in the rebuilt surface. With 4 I, the Hf atom has moved 2.3 Å from its place in the rebuilt surface. By a learned potential, the surface with 4 I on its Hf atom and 4 F fewer is metastable by about 0.6 eV. Its own record lists a doubt.", "r²SCAN+rVV10": 0.94, "HSE06-D3(BJ)": 0.6, "rev-vdW-DF2": 0.89, "ωB97M-V": 0.92}, {"member": "NMe₂", "note": "[Hf with 3 NMe₂] + HNMe₂ → [Hf with 4 NMe₂] + HF. It starts from a rebuilt surface, 0.24 eV below the prepared one in r²SCAN+rVV10, in which the Hf atom has moved 2.1 Å and has 6 F and 1 O as neighbours. With 3 NMe₂, 1 of the surface's own F has gone to a new site, and that state's energy includes this, on which the methods can differ much. With 4 NMe₂, 1 of the surface's own F has gone to a new site, and that state's energy includes this, on which the methods can differ much. NMe₂ is dimethylamide. Its own record lists a doubt.", "r²SCAN+rVV10": 1.78, "HSE06-D3(BJ)": 1.77, "rev-vdW-DF2": 1.84, "RPBE": 3.11, "ωB97M-V": 1.68}, {"member": "acac", "note": "[Hf with 3 acac] + Hacac → [Hf with 4 acac] + HF. It starts from a rebuilt surface, 0.24 eV below the prepared one in r²SCAN+rVV10, in which the Hf atom has moved 2.1 Å and has 6 F and 1 O as neighbours. With 3 acac, the Hf atom has moved 2.0 Å from its place in the rebuilt surface. With 4 acac, the Hf atom has moved 2.7 Å from its place in the rebuilt surface. acac is acetylacetonate. By a learned potential, the surface with 4 acac on its Hf atom and 4 F fewer is metastable by about 0.5 eV. Its own record lists a doubt.", "r²SCAN+rVV10": 0.68, "HSE06-D3(BJ)": 0.77, "rev-vdW-DF2": 0.85, "RPBE": 2.52, "ωB97M-V": 0.63}, {"member": "hfac", "note": "[Hf with 3 hfac] + Hhfac → [Hf with 4 hfac] + HF. It starts from a rebuilt surface, 0.24 eV below the prepared one in r²SCAN+rVV10, in which the Hf atom has moved 2.1 Å and has 6 F and 1 O as neighbours. With 3 hfac, the Hf atom has moved 2.4 Å from its place in the rebuilt surface. With 4 hfac, the Hf atom has moved 4.8 Å from its place in the rebuilt surface, and is already partly removed. hfac is hexafluoroacetylacetonate. By a learned potential, the surface with 3 hfac on its Hf atom and 3 F fewer is metastable by about 0.9 eV. Its own record lists a doubt.", "r²SCAN+rVV10": 0.63, "HSE06-D3(BJ)": 0.7, "rev-vdW-DF2": 0.46, "RPBE": 0.4, "ωB97M-V": 0.6}]}, {"quantity": "the energy for the atom to leave with its ligands, in eV", "methods_and_checks": ["A model of a step in thermal atomic layer etching. Materials and reagents are varied systematically, so this pair needn't be a known or workable etch. Each value is the energy of its equation's right side less the left, so a large positive one is a very unfavourable step. What isn't in square brackets is a gas. Each gas is the one written molecule, though some would condense or form dimers, as those of Al and Ga do strongly. Plane-wave PAW DFT, with no zero-point terms. Learned potentials proposed the structures, r²SCAN+rVV10 converged them, and any other method is a single point on those. RPBE has no dispersion term, so can put a state that dispersion binds, as it does a large adsorbed molecule, far too high. This sort missed our check against the temperatures at which chlorosilanes and TiCl₄ begin to etch fluoride powders, which tests only an order. Over 17 cases, the energy of an atom's whole removal from one flat face in r²SCAN+rVV10 put 28 of 38 like pairs (74%) in the measured order, where the mark was 75% and chance gives 50%. Those cases rest on seven slabs, and no other ligand or sort of surface was tested. With two or more ligands on the atom, one search alone can miss a far lower form. "], "members": [{"member": "Br", "note": "[Hf with 4 Br] → [vacancy] + HfBr₄. It starts from a rebuilt surface, 0.24 eV below the prepared one in r²SCAN+rVV10, in which the Hf atom has moved 2.1 Å and has 6 F and 1 O as neighbours. By a learned potential, the surface with 4 Br on its Hf atom and 4 F fewer is metastable by about 0.4 eV. Its own record lists a doubt.", "r²SCAN+rVV10": 2.29, "rev-vdW-DF2": 1.47, "RPBE": -1.23, "ωB97M-V": 2.56}, {"member": "CH₃", "note": "[Hf with 4 CH₃] → [vacancy] + Hf(CH₃)₄. It starts from a rebuilt surface, 0.24 eV below the prepared one in r²SCAN+rVV10, in which the Hf atom has moved 2.1 Å and has 6 F and 1 O as neighbours. With 4 CH₃, a form with a ligand on a neighbouring atom may lie lower. With 4 CH₃, 1 of the surface's own F has gone to a new site, and that state's energy includes this, on which the methods can differ much. With 4 CH₃, a ligand is mainly bonded to a neighbouring Hf atom. Its own record lists a doubt.", "r²SCAN+rVV10": 2.56, "HSE06-D3(BJ)": 2.27, "rev-vdW-DF2": 1.83, "RPBE": -0.62, "ωB97M-V": 2.67}, {"member": "Cl", "note": "[Hf with 4 Cl] → [vacancy] + HfCl₄. It starts from a rebuilt surface, 0.24 eV below the prepared one in r²SCAN+rVV10, in which the Hf atom has moved 2.1 Å and has 6 F and 1 O as neighbours. Its own record lists a doubt.", "r²SCAN+rVV10": 2.49, "HSE06-D3(BJ)": 2.21, "rev-vdW-DF2": 1.68, "ωB97M-V": 2.7}, {"member": "C₂H₅", "note": "[Hf with 4 C₂H₅] → [vacancy] + Hf(C₂H₅)₄. It starts from a rebuilt surface, 0.24 eV below the prepared one in r²SCAN+rVV10, in which the Hf atom has moved 2.1 Å and has 6 F and 1 O as neighbours. With 4 C₂H₅, 1 of the surface's own F has gone to a new site, and that state's energy includes this, on which the methods can differ much. By a learned potential, the surface with 4 C₂H₅ on its Hf atom and 4 F fewer is metastable by about 0.4 eV. Its own record lists a doubt.", "r²SCAN+rVV10": 2.63, "HSE06-D3(BJ)": 2.36, "rev-vdW-DF2": 1.81, "RPBE": -1.61, "ωB97M-V": 2.74}, {"member": "H", "note": "[Hf with 4 H] → [vacancy] + HfH₄. It starts from a rebuilt surface, 0.24 eV below the prepared one in r²SCAN+rVV10, in which the Hf atom has moved 2.1 Å and has 6 F and 1 O as neighbours. With 4 H, a form with a ligand on a neighbouring atom may lie lower. Its own record lists a doubt.", "r²SCAN+rVV10": 4.83, "HSE06-D3(BJ)": 4.64, "rev-vdW-DF2": 4.29, "RPBE": 2.8, "ωB97M-V": 4.7}, {"member": "HCOO", "note": "[Hf with 4 HCOO] → [vacancy] + Hf(HCOO)₄. It starts from a rebuilt surface, 0.24 eV below the prepared one in r²SCAN+rVV10, in which the Hf atom has moved 2.1 Å and has 6 F and 1 O as neighbours. With 4 HCOO, the Hf atom has moved 2.5 Å from its place in the rebuilt surface. Its own record lists a doubt.", "r²SCAN+rVV10": 4.42, "HSE06-D3(BJ)": 4.06, "rev-vdW-DF2": 3.49, "RPBE": 0.5, "ωB97M-V": 4.57}, {"member": "I", "note": "[Hf with 4 I] → [vacancy] + HfI₄. It starts from a rebuilt surface, 0.24 eV below the prepared one in r²SCAN+rVV10, in which the Hf atom has moved 2.1 Å and has 6 F and 1 O as neighbours. With 4 I, the Hf atom has moved 2.3 Å from its place in the rebuilt surface. By a learned potential, the surface with 4 I on its Hf atom and 4 F fewer is metastable by about 0.6 eV. Its own record lists a doubt.", "r²SCAN+rVV10": 2.04, "HSE06-D3(BJ)": 2.12, "rev-vdW-DF2": 1.35, "RPBE": -0.92, "ωB97M-V": 2.29}, {"member": "NMe₂", "note": "[Hf with 4 NMe₂] → [vacancy] + Hf(NMe₂)₄. It starts from a rebuilt surface, 0.24 eV below the prepared one in r²SCAN+rVV10, in which the Hf atom has moved 2.1 Å and has 6 F and 1 O as neighbours. With 4 NMe₂, 1 of the surface's own F has gone to a new site, and that state's energy includes this, on which the methods can differ much. Its own record lists a doubt.", "r²SCAN+rVV10": 3.57, "HSE06-D3(BJ)": 3.11, "rev-vdW-DF2": 2.5, "RPBE": -1.86, "ωB97M-V": 3.88}, {"member": "acac", "note": "[Hf with 4 acac] → [vacancy] + Hf(acac)₄. It starts from a rebuilt surface, 0.24 eV below the prepared one in r²SCAN+rVV10, in which the Hf atom has moved 2.1 Å and has 6 F and 1 O as neighbours. With 4 acac, the Hf atom has moved 2.7 Å from its place in the rebuilt surface. By a learned potential, the surface with 4 acac on its Hf atom and 4 F fewer is metastable by about 0.5 eV. Its own record lists a doubt.", "r²SCAN+rVV10": 3.4, "HSE06-D3(BJ)": 3.05, "rev-vdW-DF2": 2.35, "RPBE": -2.57, "ωB97M-V": 3.57}, {"member": "hfac", "note": "[Hf with 4 hfac] → [vacancy] + Hf(hfac)₄. It starts from a rebuilt surface, 0.24 eV below the prepared one in r²SCAN+rVV10, in which the Hf atom has moved 2.1 Å and has 6 F and 1 O as neighbours. With 4 hfac, the Hf atom has moved 4.8 Å from its place in the rebuilt surface, and is already partly removed. By a learned potential, the surface with 4 hfac on its Hf atom and 4 F fewer is metastable by about 0.6 eV. Its own record lists a doubt.", "r²SCAN+rVV10": 2.29, "HSE06-D3(BJ)": 1.4, "rev-vdW-DF2": 1.21, "RPBE": -2.62, "ωB97M-V": 2.31}]}, {"quantity": "the energy of the whole removal from this site, in eV", "methods_and_checks": ["A model of a step in thermal atomic layer etching. Materials and reagents are varied systematically, so this pair needn't be a known or workable etch. Each value is the energy of its equation's right side less the left, so a large positive one is a very unfavourable step. What isn't in square brackets is a gas. Each gas is the one written molecule, though some would condense or form dimers, as those of Al and Ga do strongly. Plane-wave PAW DFT, with no zero-point terms. Learned potentials proposed the structures, r²SCAN+rVV10 converged them, and any other method is a single point on those. RPBE has no dispersion term, so can put a state that dispersion binds, as it does a large adsorbed molecule, far too high. This sort missed our check against the temperatures at which chlorosilanes and TiCl₄ begin to etch fluoride powders, which tests only an order. Over 17 cases, the energy of an atom's whole removal from one flat face in r²SCAN+rVV10 put 28 of 38 like pairs (74%) in the measured order, where the mark was 75% and chance gives 50%. Those cases rest on seven slabs, and no other ligand or sort of surface was tested. With two or more ligands on the atom, one search alone can miss a far lower form. "], "members": [{"member": "Br", "note": "[surface] + 4 HBr → [vacancy] + HfBr₄ + 4 HF. It starts from a rebuilt surface, 0.24 eV below the prepared one in r²SCAN+rVV10, in which the Hf atom has moved 2.1 Å and has 6 F and 1 O as neighbours. Its own record lists a doubt.", "r²SCAN+rVV10": 3.95, "HSE06-D3(BJ)": 3.05, "rev-vdW-DF2": 3.12, "ωB97M-V": 4.05}, {"member": "CH₃", "note": "[surface] + 4 CH₄ → [vacancy] + Hf(CH₃)₄ + 4 HF. It starts from a rebuilt surface, 0.24 eV below the prepared one in r²SCAN+rVV10, in which the Hf atom has moved 2.1 Å and has 6 F and 1 O as neighbours. Its own record lists a doubt.", "r²SCAN+rVV10": 13.05, "HSE06-D3(BJ)": 11.99, "rev-vdW-DF2": 11.87, "RPBE": 9.78, "ωB97M-V": 12.87}, {"member": "Cl", "note": "[surface] + 4 HCl → [vacancy] + HfCl₄ + 4 HF. It starts from a rebuilt surface, 0.24 eV below the prepared one in r²SCAN+rVV10, in which the Hf atom has moved 2.1 Å and has 6 F and 1 O as neighbours. Its own record lists a doubt.", "r²SCAN+rVV10": 3.95, "HSE06-D3(BJ)": 3.14, "rev-vdW-DF2": 3.09, "ωB97M-V": 4.04}, {"member": "C₂H₅", "note": "[surface] + 4 C₂H₆ → [vacancy] + Hf(C₂H₅)₄ + 4 HF. It starts from a rebuilt surface, 0.24 eV below the prepared one in r²SCAN+rVV10, in which the Hf atom has moved 2.1 Å and has 6 F and 1 O as neighbours. Its own record lists a doubt.", "r²SCAN+rVV10": 13.34, "HSE06-D3(BJ)": 12.33, "rev-vdW-DF2": 12.14, "RPBE": 10.36, "ωB97M-V": 13.23}, {"member": "H", "note": "[surface] + 4 H₂ → [vacancy] + HfH₄ + 4 HF. It starts from a rebuilt surface, 0.24 eV below the prepared one in r²SCAN+rVV10, in which the Hf atom has moved 2.1 Å and has 6 F and 1 O as neighbours. Its own record lists a doubt.", "r²SCAN+rVV10": 12.82, "HSE06-D3(BJ)": 11.45, "rev-vdW-DF2": 11.66, "RPBE": 9.15, "ωB97M-V": 12.3}, {"member": "HCOO", "note": "[surface] + 4 HCOOH → [vacancy] + Hf(HCOO)₄ + 4 HF. It starts from a rebuilt surface, 0.24 eV below the prepared one in r²SCAN+rVV10, in which the Hf atom has moved 2.1 Å and has 6 F and 1 O as neighbours. Its own record lists a doubt.", "r²SCAN+rVV10": 3.78, "HSE06-D3(BJ)": 3.38, "rev-vdW-DF2": 3.17, "ωB97M-V": 3.77}, {"member": "I", "note": "[surface] + 4 HI → [vacancy] + HfI₄ + 4 HF. It starts from a rebuilt surface, 0.24 eV below the prepared one in r²SCAN+rVV10, in which the Hf atom has moved 2.1 Å and has 6 F and 1 O as neighbours. Its own record lists a doubt.", "r²SCAN+rVV10": 4.5, "HSE06-D3(BJ)": 3.47, "rev-vdW-DF2": 3.68, "ωB97M-V": 4.65}, {"member": "NMe₂", "note": "[surface] + 4 HNMe₂ → [vacancy] + Hf(NMe₂)₄ + 4 HF. It starts from a rebuilt surface, 0.24 eV below the prepared one in r²SCAN+rVV10, in which the Hf atom has moved 2.1 Å and has 6 F and 1 O as neighbours. Its own record lists a doubt.", "r²SCAN+rVV10": 7.96, "HSE06-D3(BJ)": 7.15, "rev-vdW-DF2": 6.81, "RPBE": 5.43, "ωB97M-V": 8.0}, {"member": "acac", "note": "[surface] + 4 Hacac → [vacancy] + Hf(acac)₄ + 4 HF. It starts from a rebuilt surface, 0.24 eV below the prepared one in r²SCAN+rVV10, in which the Hf atom has moved 2.1 Å and has 6 F and 1 O as neighbours. Its own record lists a doubt.", "r²SCAN+rVV10": 3.15, "HSE06-D3(BJ)": 2.7, "rev-vdW-DF2": 2.6, "ωB97M-V": 2.84}, {"member": "hfac", "note": "[surface] + 4 Hhfac → [vacancy] + Hf(hfac)₄ + 4 HF. It starts from a rebuilt surface, 0.24 eV below the prepared one in r²SCAN+rVV10, in which the Hf atom has moved 2.1 Å and has 6 F and 1 O as neighbours. Its own record lists a doubt.", "r²SCAN+rVV10": 2.46, "HSE06-D3(BJ)": 2.12, "rev-vdW-DF2": 1.95, "ωB97M-V": 2.31}]}]}